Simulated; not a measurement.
{"formula": "La3Ge3Si2", "space_group": "Cmcm", "property": "Bader charges", "method": {"name": "r²SCAN, with Bader's analysis of the density", "program": "our DFT code", "known_error": "In our tests on over 100 crystals, our DFT code's and VASP's mean charges of an element differed by 0.01 e in the median, and by about 0.3 e at most, in perchlorates, where our DFT code's match a calculation with all the electrons."}, "notes": ["Sites are numbered by element in the order of the structure's list, and are given only where an element's atoms differ by 0.05 e or more.", "A Bader charge is not an oxidation state: in a salt it's usually smaller, and in an alloy it also counts how the atoms share the space.", "Our own script averages the atoms' charges, and gives any maximum of the density on a bond between two like atoms of a non-metal or metalloid to those atoms.", "Electrons between the atoms, as in an electride, count as an atom's unless the density has a maximum there."], "structure": {"cell": {"a": 4.246, "b": 11.307, "c": 16.133}, "sites": [["La", "4c", 0, 0.0591, 0.25], ["La", "8f", 0, 0.3539, 0.0884], ["Ge", "4c", 0, 0.7804, 0.25], ["Ge", "8f", 0, 0.075, 0.0587], ["Si", "8f", 0, 0.3539, 0.6252]], "relaxed_in": "r²SCAN", "starting_structure": "a calculated one from the Alexandria database"}, "values": {"mean_charges_e": {"La": 1.41, "Ge": -0.91, "Si": -0.74}, "charges_of_unlike_sites_e": {"La1": 1.33, "La2": 1.44, "Ge1": -0.99, "Ge2": -0.88}, "mean_basin_volumes_Å3": {"La": 23.8, "Ge": 25.5, "Si": 22.9}}, "ground_state": {"method": "r²SCAN", "program": "our DFT code", "energy_above_hull_meV_per_atom": 82, "magnetic_order": "none"}, "run_times": {"this_property": ["Our DFT code, r²SCAN single point with Bader charges (16 atoms, 288 k-points): 30 s on 16 vCPUs (Intel Xeon)."]}}